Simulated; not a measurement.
{"material": "GaN/In₀.₁₈₇₅Al₀.₃₁₂₅Ga₀.₅N on GaN(0001)", "family": "junctions of wurtzite nitrides and oxides", "design": {"substrate": "GaN", "face": "0001", "first": "GaN", "second": "In0.1875Al0.3125Ga0.5N"}, "junction": "GaN/In₀.₁₈₇₅Al₀.₃₁₂₅Ga₀.₅N on GaN(0001)", "substrate": "GaN", "face": "0001", "method": "VASP. Each layer is strained to the substrate's lattice and relaxed in r²SCAN+rVV10. Its band edges are HSE06's, plus the shift that spin–orbit coupling gives the valence edge in r²SCAN. A superlattice of the two, relaxed in r²SCAN, lines them up. An alloy's conduction edge is the centre of its lowest unfolded valley.", "check_against_measurements": {"summary": "Against ten measured wurtzite junctions, all with GaN or ZnO as one side, changes in the barrier for holes were worse than predicting none. That comes from ScAlN on GaN, which missed a second-hand value (Jin et al., 2020, as quoted by Lonergan et al., 2026) by 0.79 eV. Our DFT code gives the same barrier within 0.01, and the cause is unchecked. Scandium was left out of these rules after that was seen. The other nine missed by 0.07 on average, where their measured barriers average only 0.11 and none is over 0.25, so they miss the bar too. Of four barriers for electrons, two came out at about half the measured value, and one at over twice it. Larger barriers are unchecked, and the gaps weren't scored.", "properties": {"barrier for electrons": {"bar": "missed, with only four measured junctions against the six needed, which were 0.18 eV off on barriers that average 0.33", "least_change_taken_as_resolved": "0.35 eV"}, "barrier for holes": {"bar": "missed, with an error in a change of 0.25 eV, or 0.09 without one junction with scandium, where predicting no change has 0.17 and the bar is half of that", "least_change_taken_as_resolved": "0.35 eV"}}, "failed": {"barrier for holes, counting one junction with scandium, which was then left out of the family": "an error in a change of 0.25 eV, against a bar of 0.09 and 0.17 for predicting no change"}}, "limits": "The atoms are at rest and the interfaces abrupt. Each layer is taken as coherent and uniform, whether or not it could be grown so. This method's gaps are mostly too small, by up to about 0.3 eV in cubic III–V compounds, 0.5 in cubic II–VI ones and 0.9 in ZnO, so it can close a narrow gap that is really open. On this polar face the layers' polarisation gives them fields. The barriers are the steps at the interfaces, without those. An alloy's small cell can split its top valence bands without any strain, which lifts its valence edge. The small cell also mixes the valleys, so the conduction edge can lie 0.3 eV above the cell's lowest level, and is then uncertain by about 0.1. The line-up is the mean over two cuts of the alloy's cell, of which the first is shown.", "definition": "A barrier is the step in energy that a carrier meets in passing from the first layer into the second, as the mean of the superlattice's two interfaces. For electrons it is the second layer's conduction edge less the first's, and for holes the first layer's valence edge less the second's.", "barriers_eV": {"HSE06": {"electrons": -0.127, "holes": -0.016}, "HSE06 with spin–orbit coupling": {"electrons": -0.127, "holes": -0.015}}, "alignment_as_calculated": "of type I, with both carriers in the second layer, though its smaller barrier is near enough to zero for the method's error to change the type", "fields_along_0001_in_the_superlattices_layers_MV_per_cm": [0.2, -0.4], "first_layer": {"material": "GaN", "cell": "four atoms", "unstrained_a_by_Vegards_law_A": 3.182, "mean_strain_in_plane_percent": 0.0, "strain_along_growth_axis_percent": -0.0, "mean_tensile_stress_in_plane_GPa": 0.0, "mean_bond_lengths_A": {"Ga–N": 1.947}, "band_gap_eV": {"HSE06": 3.224, "HSE06 with spin–orbit coupling": 3.223}, "HSE06_valleys_above_conduction_edge_eV": {"Γ": [-0.0], "U": [2.18, 2.18, 2.18], "K": [3.11], "M": [3.15, 3.15, 3.15]}, "r2SCAN_splitting_of_top_two_valence_bands_eV": 0.004, "structure_before_relaxing": {"cell_A": [[3.182, 0.0, 0.0], [-1.591, 2.756, 0.0], [0.0, 0.0, 5.181]], "symbols": ["Ga", "N", "Ga", "N"], "positions_A": [[0.0, 1.837, 1.295], [0.0, 1.837, 3.238], [1.591, 0.919, 3.886], [1.591, 0.919, 0.648]]}, "structure_after_relaxing": {"cell_A": [[3.182, 0.0, 0.0], [-1.591, 2.756, 0.0], [0.0, 0.0, 5.181]], "symbols": ["Ga", "N", "Ga", "N"], "positions_A": [[0.0, 1.837, 1.291], [0.0, 1.837, 3.243], [1.591, 0.919, 3.881], [1.591, 0.919, 0.652]]}}, "second_layer": {"material": "In0.1875Al0.3125Ga0.5N", "cell": "one special quasirandom structure of 32 atoms", "unstrained_a_by_Vegards_law_A": 3.224, "mean_strain_in_plane_percent": -1.3, "strain_along_growth_axis_percent": 0.81, "mean_tensile_stress_in_plane_GPa": -5.8, "mean_bond_lengths_A": {"Al–N": 1.897, "Ga–N": 1.948, "In–N": 2.092}, "band_gap_eV": {"HSE06": 3.081, "HSE06 with spin–orbit coupling": 3.08}, "HSE06_valleys_above_conduction_edge_eV": {"Γ": [0.0], "U": [2.1, 2.06, 2.1], "K": [2.78], "M": [3.06, 3.08, 3.18]}, "r2SCAN_splitting_of_top_two_valence_bands_by_strain_and_the_cells_low_symmetry_eV": 0.115, "structure_before_relaxing": {"cell_A": [[6.364, 0.0, 0.0], [-3.182, 5.511, 0.0], [0.0, 0.0, 10.512]], "symbols": ["In", "N", "Ga", "N", "Ga", "N", "Al", "N", "Al", "N", "Ga", "N", "Al", "N", "Ga", "N", "Al", "N", "Ga", "N", "Ga", "N", "In", "N", "Al", "N", "Ga", "N", "In", "N", "Ga", "N"], "positions_A": [[0.0, 1.837, 1.314], [0.0, 1.837, 3.285], [1.591, 0.919, 3.942], [1.591, 0.919, 0.657], [0.0, 1.837, 6.57], [0.0, 1.837, 8.541], [1.591, 0.919, 9.198], [1.591, 0.919, 5.913], [-1.591, 4.593, 1.314], [-1.591, 4.593, 3.285], [0.0, 3.674, 3.942], [0.0, 3.674, 0.657], [-1.591, 4.593, 6.57], [-1.591, 4.593, 8.541], [0.0, 3.674, 9.198], [0.0, 3.674, 5.913], [3.182, 1.837, 1.314], [3.182, 1.837, 3.285], [4.773, 0.919, 3.942], [4.773, 0.919, 0.657], [3.182, 1.837, 6.57], [3.182, 1.837, 8.541], [4.773, 0.919, 9.198], [4.773, 0.919, 5.913], [1.591, 4.593, 1.314], [1.591, 4.593, 3.285], [3.182, 3.674, 3.942], [3.182, 3.674, 0.657], [1.591, 4.593, 6.57], [1.591, 4.593, 8.541], [3.182, 3.674, 9.198], [3.182, 3.674, 5.913]]}, "structure_after_relaxing": {"cell_A": [[6.364, 0.0, 0.0], [-3.182, 5.511, 0.0], [0.0, 0.0, 10.515]], "symbols": ["In", "N", "Ga", "N", "Ga", "N", "Al", "N", "Al", "N", "Ga", "N", "Al", "N", "Ga", "N", "Al", "N", "Ga", "N", "Ga", "N", "In", "N", "Al", "N", "Ga", "N", "In", "N", "Ga", "N"], "positions_A": [[0.054, 1.834, 1.361], [0.008, 1.831, 3.461], [1.603, 0.891, 3.984], [1.73, 0.842, 0.542], [0.004, 1.854, 6.536], [0.126, 1.878, 8.512], [1.609, 0.916, 9.148], [1.598, 0.865, 5.941], [-1.576, 4.607, 1.276], [-1.592, 4.609, 3.184], [-0.034, 3.692, 3.948], [-0.002, 3.809, 0.652], [-1.599, 4.583, 6.568], [-1.603, 4.625, 8.498], [-0.015, 3.686, 9.213], [-0.138, 3.662, 5.884], [3.161, 1.819, 1.331], [3.145, 1.829, 3.234], [4.739, 0.921, 3.929], [4.656, 0.847, 0.842], [3.172, 1.863, 6.542], [3.057, 1.893, 8.486], [4.759, 0.951, 9.252], [4.759, 1.026, 5.874], [1.58, 4.577, 1.344], [1.579, 4.576, 3.264], [3.202, 3.668, 3.881], [3.191, 3.663, 0.74], [1.607, 4.571, 6.562], [1.606, 4.486, 8.652], [3.198, 3.664, 9.258], [3.327, 3.648, 5.826]]}}, "superlattice_before_relaxing": {"cell_A": [[6.364, 0.0, 0.0], [-3.182, 5.511, 0.0], [0.0, 0.0, 31.315]], "symbols": ["Ga", "N", "Ga", "N", "Ga", "N", "Ga", "N", "Ga", "N", "Ga", "N", "Ga", "N", "Ga", "N", "Ga", "N", "Ga", "N", "Ga", "N", "Ga", "N", "Ga", "N", "Ga", "N", "Ga", "N", "Ga", "N", "Ga", "N", "Ga", "N", "Ga", "N", "Ga", "N", "Ga", "N", "Ga", "N", "Ga", "N", "Ga", "N", "In", "N", "Ga", "N", "Ga", "N", "Al", "N", "Al", "N", "Ga", "N", "Al", "N", "Ga", "N", "Al", "N", "Ga", "N", "Ga", "N", "In", "N", "Al", "N", "Ga", "N", "In", "N", "Ga", "N", "In", "N", "Ga", "N", "Al", "N", "Ga", "N", "Al", "N", "Ga", "N", "Al", "N", "Ga", "N"], "positions_A": [[0.0, 1.837, 1.291], [-0.0, 1.837, 3.243], [1.591, 0.919, 3.881], [1.591, 0.919, 0.652], [0.0, 1.837, 6.471], [-0.0, 1.837, 8.423], [1.591, 0.919, 9.062], [1.591, 0.919, 5.833], [0.0, 1.837, 11.652], [-0.0, 1.837, 13.604], [1.591, 0.919, 14.243], [1.591, 0.919, 11.014], [-1.591, 4.593, 1.291], [-1.591, 4.593, 3.243], [-0.0, 3.674, 3.881], [0.0, 3.674, 0.652], [-1.591, 4.593, 6.471], [-1.591, 4.593, 8.423], [-0.0, 3.674, 9.062], [0.0, 3.674, 5.833], [-1.591, 4.593, 11.652], [-1.591, 4.593, 13.604], [-0.0, 3.674, 14.243], [0.0, 3.674, 11.014], [3.182, 1.837, 1.291], [3.182, 1.837, 3.243], [4.773, 0.919, 3.881], [4.773, 0.919, 0.652], [3.182, 1.837, 6.471], [3.182, 1.837, 8.423], [4.773, 0.919, 9.062], [4.773, 0.919, 5.833], [3.182, 1.837, 11.652], [3.182, 1.837, 13.604], [4.773, 0.919, 14.243], [4.773, 0.919, 11.014], [1.591, 4.593, 1.291], [1.591, 4.593, 3.243], [3.182, 3.674, 3.881], [3.182, 3.674, 0.652], [1.591, 4.593, 6.471], [1.591, 4.593, 8.423], [3.182, 3.674, 9.062], [3.182, 3.674, 5.833], [1.591, 4.593, 11.652], [1.591, 4.593, 13.604], [3.182, 3.674, 14.243], [3.182, 3.674, 11.014], [0.054, 1.834, 16.904], [0.008, 1.831, 19.004], [1.603, 0.891, 19.526], [1.73, 0.842, 16.084], [0.004, 1.854, 22.078], [0.126, 1.878, 24.055], [1.609, 0.916, 24.69], [1.598, 0.865, 21.483], [-1.576, 4.607, 16.818], [-1.592, 4.609, 18.727], [-0.034, 3.692, 19.491], [-0.002, 3.809, 16.194], [-1.599, 4.583, 22.11], [-1.603, 4.625, 24.04], [-0.015, 3.686, 24.756], [-0.138, 3.662, 21.426], [3.161, 1.819, 16.874], [3.145, 1.829, 18.776], [4.739, 0.921, 19.471], [4.656, 0.847, 16.385], [3.172, 1.863, 22.084], [3.057, 1.893, 24.029], [4.759, 0.951, 24.795], [4.759, 1.026, 21.417], [1.58, 4.577, 16.887], [1.579, 4.576, 18.807], [3.202, 3.668, 19.424], [3.191, 3.663, 16.282], [1.607, 4.571, 22.104], [1.606, 4.486, 24.195], [3.198, 3.664, 24.801], [3.327, 3.648, 21.368], [0.054, 1.834, 27.419], [0.008, 1.831, 29.519], [1.603, 0.891, 30.041], [1.73, 0.842, 26.599], [-1.576, 4.607, 27.333], [-1.592, 4.609, 29.242], [-0.034, 3.692, 30.006], [-0.002, 3.809, 26.709], [3.161, 1.819, 27.389], [3.145, 1.829, 29.291], [4.739, 0.921, 29.986], [4.656, 0.847, 26.9], [1.58, 4.577, 27.402], [1.579, 4.576, 29.322], [3.202, 3.668, 29.939], [3.191, 3.663, 26.797]]}, "superlattice_after_relaxing": {"cell_A": [[6.364, 0.0, 0.0], [-3.182, 5.511, 0.0], [0.0, 0.0, 31.315]], "symbols": ["Ga", "N", "Ga", "N", "Ga", "N", "Ga", "N", "Ga", "N", "Ga", "N", "Ga", "N", "Ga", "N", "Ga", "N", "Ga", "N", "Ga", "N", "Ga", "N", "Ga", "N", "Ga", "N", "Ga", "N", "Ga", "N", "Ga", "N", "Ga", "N", "Ga", "N", "Ga", "N", "Ga", "N", "Ga", "N", "Ga", "N", "Ga", "N", "In", "N", "Ga", "N", "Ga", "N", "Al", "N", "Al", "N", "Ga", "N", "Al", "N", "Ga", "N", "Al", "N", "Ga", "N", "Ga", "N", "In", "N", "Al", "N", "Ga", "N", "In", "N", "Ga", "N", "In", "N", "Ga", "N", "Al", "N", "Ga", "N", "Al", "N", "Ga", "N", "Al", "N", "Ga", "N"], "positions_A": [[-0.021, 1.828, 1.257], [-0.013, 1.83, 3.221], [1.578, 0.914, 3.873], [1.586, 0.901, 0.658], [-0.006, 1.831, 6.475], [0.0, 1.832, 8.43], [1.59, 0.914, 9.076], [1.584, 0.913, 5.83], [0.005, 1.834, 11.687], [0.008, 1.836, 13.658], [1.621, 0.908, 14.255], [1.594, 0.917, 11.033], [-1.612, 4.581, 1.295], [-1.605, 4.584, 3.245], [-0.01, 3.664, 3.874], [-0.02, 3.681, 0.65], [-1.595, 4.588, 6.474], [-1.589, 4.589, 8.43], [0.0, 3.668, 9.075], [-0.006, 3.667, 5.83], [-1.589, 4.586, 11.665], [-1.59, 4.585, 13.615], [0.013, 3.696, 14.262], [0.006, 3.668, 11.032], [3.168, 1.834, 1.285], [3.172, 1.834, 3.238], [4.764, 0.913, 3.874], [4.743, 0.903, 0.635], [3.176, 1.829, 6.475], [3.182, 1.83, 8.431], [4.775, 0.915, 9.075], [4.767, 0.913, 5.83], [3.189, 1.84, 11.664], [3.194, 1.848, 13.614], [4.764, 0.905, 14.265], [4.781, 0.917, 11.031], [1.579, 4.584, 1.282], [1.583, 4.584, 3.236], [3.17, 3.667, 3.887], [3.169, 3.668, 0.612], [1.584, 4.588, 6.476], [1.589, 4.589, 8.431], [3.183, 3.67, 9.065], [3.176, 3.668, 5.839], [1.602, 4.587, 11.663], [1.611, 4.587, 13.613], [3.19, 3.674, 14.294], [3.188, 3.671, 11.016], [0.018, 1.837, 16.874], [0.021, 1.838, 18.983], [1.625, 0.902, 19.497], [1.732, 0.848, 16.193], [0.019, 1.86, 22.071], [0.132, 1.885, 24.052], [1.61, 0.922, 24.694], [1.609, 0.873, 21.464], [-1.568, 4.605, 16.835], [-1.576, 4.608, 18.735], [-0.014, 3.699, 19.477], [0.015, 3.823, 16.205], [-1.59, 4.59, 22.095], [-1.6, 4.634, 24.032], [-0.015, 3.692, 24.752], [-0.126, 3.668, 21.417], [3.191, 1.825, 16.846], [3.185, 1.835, 18.755], [4.761, 0.932, 19.481], [4.658, 0.846, 16.21], [3.178, 1.869, 22.079], [3.057, 1.899, 24.027], [4.762, 0.962, 24.789], [4.77, 1.033, 21.423], [1.591, 4.602, 16.861], [1.596, 4.6, 18.786], [3.213, 3.675, 19.411], [3.191, 3.677, 16.282], [1.616, 4.576, 22.106], [1.607, 4.494, 24.198], [3.202, 3.671, 24.796], [3.332, 3.653, 21.361], [0.044, 1.84, 27.425], [-0.015, 1.83, 29.529], [1.592, 0.895, 30.03], [1.723, 0.843, 26.611], [-1.584, 4.606, 27.346], [-1.604, 4.597, 29.269], [-0.023, 3.695, 30.016], [-0.012, 3.812, 26.708], [3.158, 1.824, 27.392], [3.142, 1.83, 29.299], [4.725, 0.894, 29.991], [4.65, 0.852, 26.894], [1.575, 4.58, 27.385], [1.569, 4.57, 29.296], [3.168, 3.67, 29.958], [3.188, 3.665, 26.795]]}, "run_times": ["r²SCAN+rVV10 relaxation of a strained layer in VASP, 2 runs (4 to 32 atoms): 84 to 3,394 s each on 16 vCPUs (Intel Xeon).", "r²SCAN and HSE06 levels of a strained layer in VASP, 2 runs (4 to 32 atoms): 319 to 1,783 s each on 16 vCPUs (AMD EPYC, Intel Xeon).", "r²SCAN levels of a strained layer, without and with spin–orbit coupling, in VASP, 2 runs (4 to 32 atoms): 88 to 1,023 s each on 16 vCPUs (AMD EPYC, Intel Xeon).", "r²SCAN relaxation of the superlattice in VASP, 2 runs (96 atoms): 940 to 2,290 s each on 60 vCPUs (Intel Xeon)."]}